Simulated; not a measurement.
{"series": "On GaF₃(01-12) with one added GaF₃ unit, one Ga atom takes 2 of an anionic ligand in exchange for the surface's halide", "what_changes": "the ligand", "about": "These values are gathered from the members' own records, and the series may have further members that aren't given here. A pair of members is compared in the methods that have both. The methods disagree on it if two put it in opposite orders, each by more than any stated margin, and it's otherwise too close to tell if one is within that margin. Signs are counted likewise. A percentage is null where the mean size is within the margin. Agreement between methods doesn't show that they're right.", "quantities": [{"quantity": "the energy to take up the last ligand from its acid, in eV", "methods_and_checks": ["A model of a step in thermal atomic layer etching. Materials and reagents are varied systematically, so this pair needn't be a known or workable etch. Each value is the energy of its equation's right side less the left, so a large positive one is a very unfavourable step. What isn't in square brackets is a gas. Each gas is the one written molecule, though some would condense or form dimers, as those of Al and Ga do strongly. Plane-wave PAW DFT, with no zero-point terms. Learned potentials proposed the structures, r²SCAN+rVV10 converged them, and any other method is a single point on those. RPBE has no dispersion term, so can put a state that dispersion binds, as it does a large adsorbed molecule, far too high. This sort missed our check against the temperatures at which chlorosilanes and TiCl₄ begin to etch fluoride powders, which tests only an order. Over 17 cases, the energy of an atom's whole removal from one flat face in r²SCAN+rVV10 put 28 of 38 like pairs (74%) in the measured order, where the mark was 75% and chance gives 50%. Those cases rest on seven slabs, and no other ligand or sort of surface was tested. With two or more ligands on the atom, one search alone can miss a far lower form. "], "members": [{"member": "Br", "note": "[Ga with 1 Br] + HBr → [Ga with 2 Br] + HF.", "r²SCAN+rVV10": -0.28, "HSE06-D3(BJ)": -0.45, "rev-vdW-DF2": -0.37, "RPBE": -0.2, "ωB97M-V": -0.3}, {"member": "CH₃", "note": "[Ga with 1 CH₃] + CH₄ → [Ga with 2 CH₃] + HF.", "r²SCAN+rVV10": 1.34, "HSE06-D3(BJ)": 0.99, "rev-vdW-DF2": 0.98, "RPBE": 0.7, "ωB97M-V": 1.19}, {"member": "Cl", "note": "[Ga with 1 Cl] + HCl → [Ga with 2 Cl] + HF.", "r²SCAN+rVV10": -0.14, "HSE06-D3(BJ)": -0.26, "rev-vdW-DF2": -0.21, "RPBE": -0.07, "ωB97M-V": -0.16}, {"member": "C₂H₅", "note": "[Ga with 1 C₂H₅] + C₂H₆ → [Ga with 2 C₂H₅] + HF. With 2 C₂H₅, the Ga atom has moved 2.1 Å from its site.", "r²SCAN+rVV10": 1.38, "HSE06-D3(BJ)": 1.01, "rev-vdW-DF2": 1.02, "RPBE": 0.87, "ωB97M-V": 1.21}, {"member": "HCOO", "note": "[Ga with 1 HCOO] + HCOOH → [Ga with 2 HCOO] + HF. By a learned potential, the surface with 1 HCOO on its Ga atom and 1 F fewer is metastable by about 1.0 eV.", "r²SCAN+rVV10": -0.64, "HSE06-D3(BJ)": -0.6, "rev-vdW-DF2": -0.55, "RPBE": -0.12, "ωB97M-V": -0.65}, {"member": "I", "note": "[Ga with 1 I] + HI → [Ga with 2 I] + HF.", "r²SCAN+rVV10": -0.33, "HSE06-D3(BJ)": -0.57, "rev-vdW-DF2": -0.46, "RPBE": -0.25, "ωB97M-V": -0.35}, {"member": "NMe₂", "note": "[Ga with 1 NMe₂] + HNMe₂ → [Ga with 2 NMe₂] + HF. NMe₂ is dimethylamide. By a learned potential, the surface with 1 NMe₂ on its Ga atom and 1 F fewer is metastable by about 1.0 eV.", "r²SCAN+rVV10": -0.27, "HSE06-D3(BJ)": -0.31, "rev-vdW-DF2": -0.36, "RPBE": 0.35, "ωB97M-V": -0.34}, {"member": "OCH₃", "note": "[Ga with 1 OCH₃] + CH₃OH → [Ga with 2 OCH₃] + HF. By a learned potential, the surface with 1 OCH₃ on its Ga atom and 1 F fewer is metastable by about 0.3 eV.", "r²SCAN+rVV10": -0.18, "HSE06-D3(BJ)": -0.22, "rev-vdW-DF2": -0.22, "RPBE": 0.1, "ωB97M-V": -0.23}, {"member": "acac", "note": "[Ga with 1 acac] + Hacac → [Ga with 2 acac] + HF. acac is acetylacetonate.", "r²SCAN+rVV10": -0.76, "HSE06-D3(BJ)": -0.97, "rev-vdW-DF2": -0.83, "RPBE": -0.63, "ωB97M-V": -0.88}, {"member": "hfac", "note": "[Ga with 1 hfac] + Hhfac → [Ga with 2 hfac] + HF. With 2 hfac, the Ga atom has moved 2.2 Å from its site. hfac is hexafluoroacetylacetonate.", "r²SCAN+rVV10": -0.76, "HSE06-D3(BJ)": -0.62, "rev-vdW-DF2": -0.54, "RPBE": 0.09, "ωB97M-V": -0.74}], "agreement": {"margin": 0.03, "all methods but RPBE": {"on_each_member's_sign": {"agree": 10, "disagree": 0}, "on_each_pair's_order": {"agree": 38, "disagree": 2, "too_close_to_tell": 5}}, "all methods": {"on_each_member's_sign": {"agree": 7, "disagree": 3}, "on_each_pair's_order": {"agree": 31, "disagree": 10, "too_close_to_tell": 4}}, "HSE06-D3(BJ) against r²SCAN+rVV10": {"on_each_member's_sign": {"agree": 10, "disagree": 0}, "on_each_pair's_order": {"agree": 39, "disagree": 1, "too_close_to_tell": 5}, "mean_difference": -0.136, "mean_absolute_difference_as_percent_of_the_mean_size": 28.3, "mean_absolute_difference_in_changes_between_members_as_percent_of_their_mean_size": 24.1}, "rev-vdW-DF2 against r²SCAN+rVV10": {"on_each_member's_sign": {"agree": 10, "disagree": 0}, "on_each_pair's_order": {"agree": 41, "disagree": 0, "too_close_to_tell": 4}, "mean_difference": -0.09, "mean_absolute_difference_as_percent_of_the_mean_size": 25.0, "mean_absolute_difference_in_changes_between_members_as_percent_of_their_mean_size": 24.1}, "ωB97M-V against r²SCAN+rVV10": {"on_each_member's_sign": {"agree": 10, "disagree": 0}, "on_each_pair's_order": {"agree": 41, "disagree": 0, "too_close_to_tell": 4}, "mean_difference": -0.061, "mean_absolute_difference_as_percent_of_the_mean_size": 10.7, "mean_absolute_difference_in_changes_between_members_as_percent_of_their_mean_size": 9.1}, "RPBE against r²SCAN+rVV10": {"on_each_member's_sign": {"agree": 7, "disagree": 3}, "on_each_pair's_order": {"agree": 33, "disagree": 9, "too_close_to_tell": 3}, "mean_difference": 0.148, "mean_absolute_difference_as_percent_of_the_mean_size": 62.2, "mean_absolute_difference_in_changes_between_members_as_percent_of_their_mean_size": 65.6}}}, {"quantity": "the energy for the atom to leave with its ligands, in eV", "methods_and_checks": ["A model of a step in thermal atomic layer etching. Materials and reagents are varied systematically, so this pair needn't be a known or workable etch. Each value is the energy of its equation's right side less the left, so a large positive one is a very unfavourable step. What isn't in square brackets is a gas. Each gas is the one written molecule, though some would condense or form dimers, as those of Al and Ga do strongly. Plane-wave PAW DFT, with no zero-point terms. Learned potentials proposed the structures, r²SCAN+rVV10 converged them, and any other method is a single point on those. RPBE has no dispersion term, so can put a state that dispersion binds, as it does a large adsorbed molecule, far too high. This sort missed our check against the temperatures at which chlorosilanes and TiCl₄ begin to etch fluoride powders, which tests only an order. Over 17 cases, the energy of an atom's whole removal from one flat face in r²SCAN+rVV10 put 28 of 38 like pairs (74%) in the measured order, where the mark was 75% and chance gives 50%. Those cases rest on seven slabs, and no other ligand or sort of surface was tested. With two or more ligands on the atom, one search alone can miss a far lower form. "], "members": [{"member": "Br", "note": "[Ga with 2 Br] → [vacancy] + GaFBr₂.", "r²SCAN+rVV10": 2.62, "HSE06-D3(BJ)": 2.27, "rev-vdW-DF2": 1.94, "RPBE": 0.57, "ωB97M-V": 2.49}, {"member": "CH₃", "note": "[Ga with 2 CH₃] → [vacancy] + GaF(CH₃)₂.", "r²SCAN+rVV10": 2.73, "HSE06-D3(BJ)": 2.51, "rev-vdW-DF2": 2.29, "RPBE": 1.39, "ωB97M-V": 2.65}, {"member": "Cl", "note": "[Ga with 2 Cl] → [vacancy] + GaFCl₂.", "r²SCAN+rVV10": 2.65, "HSE06-D3(BJ)": 2.24, "rev-vdW-DF2": 1.94, "RPBE": 0.59, "ωB97M-V": 2.5}, {"member": "C₂H₅", "note": "[Ga with 2 C₂H₅] → [vacancy] + GaF(C₂H₅)₂. With 2 C₂H₅, the Ga atom has moved 2.1 Å from its site.", "r²SCAN+rVV10": 2.84, "HSE06-D3(BJ)": 2.61, "rev-vdW-DF2": 2.4, "RPBE": 1.32, "ωB97M-V": 2.76}, {"member": "HCOO", "note": "[Ga with 2 HCOO] → [vacancy] + GaF(HCOO)₂. By a learned potential, the surface with 2 HCOO on its Ga atom and 2 F fewer is metastable by about 0.4 eV.", "r²SCAN+rVV10": 3.65, "HSE06-D3(BJ)": 3.21, "rev-vdW-DF2": 2.82, "RPBE": 1.11, "ωB97M-V": 3.58}, {"member": "I", "note": "[Ga with 2 I] → [vacancy] + GaFI₂.", "r²SCAN+rVV10": 2.6, "HSE06-D3(BJ)": 2.32, "rev-vdW-DF2": 1.97, "RPBE": 0.54, "ωB97M-V": 2.49}, {"member": "NMe₂", "note": "[Ga with 2 NMe₂] → [vacancy] + GaF(NMe₂)₂. By a learned potential, the surface with 2 NMe₂ on its Ga atom and 2 F fewer is metastable by about 0.4 eV.", "r²SCAN+rVV10": 4.41, "HSE06-D3(BJ)": 3.86, "rev-vdW-DF2": 3.64, "RPBE": 1.34, "ωB97M-V": 4.29}, {"member": "OCH₃", "note": "[Ga with 2 OCH₃] → [vacancy] + GaF(OCH₃)₂.", "r²SCAN+rVV10": 4.05, "HSE06-D3(BJ)": 3.58, "rev-vdW-DF2": 3.21, "RPBE": 1.47, "ωB97M-V": 3.95}, {"member": "acac", "note": "[Ga with 2 acac] → [vacancy] + GaF(acac)₂.", "r²SCAN+rVV10": 3.53, "HSE06-D3(BJ)": 3.15, "rev-vdW-DF2": 2.83, "RPBE": 0.67, "ωB97M-V": 3.48}, {"member": "hfac", "note": "[Ga with 2 hfac] → [vacancy] + GaF(hfac)₂. With 2 hfac, the Ga atom has moved 2.2 Å from its site.", "r²SCAN+rVV10": 3.23, "HSE06-D3(BJ)": 2.61, "rev-vdW-DF2": 2.38, "RPBE": 0.35, "ωB97M-V": 3.06}], "agreement": {"margin": 0.03, "all methods but RPBE": {"on_each_member's_sign": {"agree": 10, "disagree": 0}, "on_each_pair's_order": {"agree": 40, "disagree": 1, "too_close_to_tell": 4}}, "all methods": {"on_each_member's_sign": {"agree": 10, "disagree": 0}, "on_each_pair's_order": {"agree": 28, "disagree": 13, "too_close_to_tell": 4}}, "HSE06-D3(BJ) against r²SCAN+rVV10": {"on_each_member's_sign": {"agree": 10, "disagree": 0}, "on_each_pair's_order": {"agree": 41, "disagree": 1, "too_close_to_tell": 3}, "mean_difference": -0.395, "mean_absolute_difference_as_percent_of_the_mean_size": 12.2, "mean_absolute_difference_in_changes_between_members_as_percent_of_their_mean_size": 20.8}, "rev-vdW-DF2 against r²SCAN+rVV10": {"on_each_member's_sign": {"agree": 10, "disagree": 0}, "on_each_pair's_order": {"agree": 40, "disagree": 0, "too_close_to_tell": 5}, "mean_difference": -0.689, "mean_absolute_difference_as_percent_of_the_mean_size": 21.3, "mean_absolute_difference_in_changes_between_members_as_percent_of_their_mean_size": 22.8}, "ωB97M-V against r²SCAN+rVV10": {"on_each_member's_sign": {"agree": 10, "disagree": 0}, "on_each_pair's_order": {"agree": 42, "disagree": 0, "too_close_to_tell": 3}, "mean_difference": -0.106, "mean_absolute_difference_as_percent_of_the_mean_size": 3.3, "mean_absolute_difference_in_changes_between_members_as_percent_of_their_mean_size": 5.9}, "RPBE against r²SCAN+rVV10": {"on_each_member's_sign": {"agree": 10, "disagree": 0}, "on_each_pair's_order": {"agree": 30, "disagree": 12, "too_close_to_tell": 3}, "mean_difference": -2.3, "mean_absolute_difference_as_percent_of_the_mean_size": 71.1, "mean_absolute_difference_in_changes_between_members_as_percent_of_their_mean_size": 91.5}}}, {"quantity": "the energy of the whole removal from this site, in eV", "methods_and_checks": ["A model of a step in thermal atomic layer etching. Materials and reagents are varied systematically, so this pair needn't be a known or workable etch. Each value is the energy of its equation's right side less the left, so a large positive one is a very unfavourable step. What isn't in square brackets is a gas. Each gas is the one written molecule, though some would condense or form dimers, as those of Al and Ga do strongly. Plane-wave PAW DFT, with no zero-point terms. Learned potentials proposed the structures, r²SCAN+rVV10 converged them, and any other method is a single point on those. RPBE has no dispersion term, so can put a state that dispersion binds, as it does a large adsorbed molecule, far too high. This sort missed our check against the temperatures at which chlorosilanes and TiCl₄ begin to etch fluoride powders, which tests only an order. Over 17 cases, the energy of an atom's whole removal from one flat face in r²SCAN+rVV10 put 28 of 38 like pairs (74%) in the measured order, where the mark was 75% and chance gives 50%. Those cases rest on seven slabs, and no other ligand or sort of surface was tested. With two or more ligands on the atom, one search alone can miss a far lower form. "], "members": [{"member": "Br", "note": "[surface] + 2 HBr → [vacancy] + GaFBr₂ + 2 HF.", "r²SCAN+rVV10": 1.91, "HSE06-D3(BJ)": 1.25, "rev-vdW-DF2": 1.1, "RPBE": -0.11, "ωB97M-V": 1.7}, {"member": "CH₃", "note": "[surface] + 2 CH₄ → [vacancy] + GaF(CH₃)₂ + 2 HF.", "r²SCAN+rVV10": 4.62, "HSE06-D3(BJ)": 3.9, "rev-vdW-DF2": 3.64, "RPBE": 2.46, "ωB97M-V": 4.28}, {"member": "Cl", "note": "[surface] + 2 HCl → [vacancy] + GaFCl₂ + 2 HF.", "r²SCAN+rVV10": 2.2, "HSE06-D3(BJ)": 1.57, "rev-vdW-DF2": 1.39, "RPBE": 0.19, "ωB97M-V": 1.98}, {"member": "C₂H₅", "note": "[surface] + 2 C₂H₆ → [vacancy] + GaF(C₂H₅)₂ + 2 HF.", "r²SCAN+rVV10": 4.75, "HSE06-D3(BJ)": 4.04, "rev-vdW-DF2": 3.74, "RPBE": 2.64, "ωB97M-V": 4.43}, {"member": "HCOO", "note": "[surface] + 2 HCOOH → [vacancy] + GaF(HCOO)₂ + 2 HF.", "r²SCAN+rVV10": 2.39, "HSE06-D3(BJ)": 1.95, "rev-vdW-DF2": 1.69, "RPBE": 0.73, "ωB97M-V": 2.24}, {"member": "I", "note": "[surface] + 2 HI → [vacancy] + GaFI₂ + 2 HF.", "r²SCAN+rVV10": 1.79, "HSE06-D3(BJ)": 1.1, "rev-vdW-DF2": 0.97, "RPBE": -0.24, "ωB97M-V": 1.6}, {"member": "NMe₂", "note": "[surface] + 2 HNMe₂ → [vacancy] + GaF(NMe₂)₂ + 2 HF.", "r²SCAN+rVV10": 3.77, "HSE06-D3(BJ)": 3.16, "rev-vdW-DF2": 2.84, "RPBE": 1.92, "ωB97M-V": 3.52}, {"member": "OCH₃", "note": "[surface] + 2 CH₃OH → [vacancy] + GaF(OCH₃)₂ + 2 HF.", "r²SCAN+rVV10": 3.47, "HSE06-D3(BJ)": 2.94, "rev-vdW-DF2": 2.57, "RPBE": 1.52, "ωB97M-V": 3.27}, {"member": "acac", "note": "[surface] + 2 Hacac → [vacancy] + GaF(acac)₂ + 2 HF.", "r²SCAN+rVV10": 1.87, "HSE06-D3(BJ)": 1.43, "rev-vdW-DF2": 1.32, "RPBE": 0.5, "ωB97M-V": 1.62}, {"member": "hfac", "note": "[surface] + 2 Hhfac → [vacancy] + GaF(hfac)₂ + 2 HF.", "r²SCAN+rVV10": 1.92, "HSE06-D3(BJ)": 1.49, "rev-vdW-DF2": 1.37, "RPBE": 0.56, "ωB97M-V": 1.73}], "agreement": {"margin": 0.03, "all methods but RPBE": {"on_each_member's_sign": {"agree": 10, "disagree": 0}, "on_each_pair's_order": {"agree": 41, "disagree": 1, "too_close_to_tell": 3}}, "all methods": {"on_each_member's_sign": {"agree": 8, "disagree": 2}, "on_each_pair's_order": {"agree": 40, "disagree": 3, "too_close_to_tell": 2}}, "HSE06-D3(BJ) against r²SCAN+rVV10": {"on_each_member's_sign": {"agree": 10, "disagree": 0}, "on_each_pair's_order": {"agree": 43, "disagree": 1, "too_close_to_tell": 1}, "mean_difference": -0.586, "mean_absolute_difference_as_percent_of_the_mean_size": 20.4, "mean_absolute_difference_in_changes_between_members_as_percent_of_their_mean_size": 10.3}, "rev-vdW-DF2 against r²SCAN+rVV10": {"on_each_member's_sign": {"agree": 10, "disagree": 0}, "on_each_pair's_order": {"agree": 42, "disagree": 1, "too_close_to_tell": 2}, "mean_difference": -0.806, "mean_absolute_difference_as_percent_of_the_mean_size": 28.1, "mean_absolute_difference_in_changes_between_members_as_percent_of_their_mean_size": 14.3}, "ωB97M-V against r²SCAN+rVV10": {"on_each_member's_sign": {"agree": 10, "disagree": 0}, "on_each_pair's_order": {"agree": 43, "disagree": 0, "too_close_to_tell": 2}, "mean_difference": -0.232, "mean_absolute_difference_as_percent_of_the_mean_size": 8.1, "mean_absolute_difference_in_changes_between_members_as_percent_of_their_mean_size": 5.1}, "RPBE against r²SCAN+rVV10": {"on_each_member's_sign": {"agree": 8, "disagree": 2}, "on_each_pair's_order": {"agree": 41, "disagree": 3, "too_close_to_tell": 1}, "mean_difference": -1.85, "mean_absolute_difference_as_percent_of_the_mean_size": 64.6, "mean_absolute_difference_in_changes_between_members_as_percent_of_their_mean_size": 24.7}}}, {"quantity": "the energy of the whole removal from the bulk crystal, in eV", "methods_and_checks": ["A model of a step in thermal atomic layer etching. Materials and reagents are varied systematically, so this pair needn't be a known or workable etch. Each value is the energy of its equation's right side less the left, so a large positive one is a very unfavourable step. What isn't in square brackets is a gas. Each gas is the one written molecule, though some would condense or form dimers, as those of Al and Ga do strongly. Plane-wave PAW DFT, with no zero-point terms. Learned potentials proposed the structures, r²SCAN+rVV10 converged them, and any other method is a single point on those. RPBE has no dispersion term, so can put a state that dispersion binds, as it does a large adsorbed molecule, far too high. This sort missed our check against the temperatures at which chlorosilanes and TiCl₄ begin to etch fluoride powders, which tests only an order. Over 17 cases, the energy of an atom's whole removal from one flat face in r²SCAN+rVV10 put 28 of 38 like pairs (74%) in the measured order, where the mark was 75% and chance gives 50%. Those cases rest on seven slabs, and no other ligand or sort of surface was tested. With two or more ligands on the atom, one search alone can miss a far lower form. "], "members": [{"member": "Br", "note": "[Ga's share of the crystal] + 2 HBr → GaFBr₂ + 2 HF.", "r²SCAN+rVV10": 1.84, "HSE06-D3(BJ)": 1.3, "rev-vdW-DF2": 1.16, "RPBE": 0.09, "ωB97M-V": 1.66}, {"member": "CH₃", "note": "[Ga's share of the crystal] + 2 CH₄ → GaF(CH₃)₂ + 2 HF.", "r²SCAN+rVV10": 4.55, "HSE06-D3(BJ)": 3.95, "rev-vdW-DF2": 3.69, "RPBE": 2.65, "ωB97M-V": 4.24}, {"member": "Cl", "note": "[Ga's share of the crystal] + 2 HCl → GaFCl₂ + 2 HF.", "r²SCAN+rVV10": 2.13, "HSE06-D3(BJ)": 1.61, "rev-vdW-DF2": 1.45, "RPBE": 0.38, "ωB97M-V": 1.93}, {"member": "C₂H₅", "note": "[Ga's share of the crystal] + 2 C₂H₆ → GaF(C₂H₅)₂ + 2 HF.", "r²SCAN+rVV10": 4.68, "HSE06-D3(BJ)": 4.08, "rev-vdW-DF2": 3.8, "RPBE": 2.83, "ωB97M-V": 4.38}, {"member": "HCOO", "note": "[Ga's share of the crystal] + 2 HCOOH → GaF(HCOO)₂ + 2 HF.", "r²SCAN+rVV10": 2.31, "HSE06-D3(BJ)": 2.0, "rev-vdW-DF2": 1.75, "RPBE": 0.92, "ωB97M-V": 2.19}, {"member": "I", "note": "[Ga's share of the crystal] + 2 HI → GaFI₂ + 2 HF.", "r²SCAN+rVV10": 1.72, "HSE06-D3(BJ)": 1.14, "rev-vdW-DF2": 1.03, "RPBE": -0.05, "ωB97M-V": 1.55}, {"member": "NMe₂", "note": "[Ga's share of the crystal] + 2 HNMe₂ → GaF(NMe₂)₂ + 2 HF.", "r²SCAN+rVV10": 3.7, "HSE06-D3(BJ)": 3.2, "rev-vdW-DF2": 2.9, "RPBE": 2.12, "ωB97M-V": 3.47}, {"member": "OCH₃", "note": "[Ga's share of the crystal] + 2 CH₃OH → GaF(OCH₃)₂ + 2 HF.", "r²SCAN+rVV10": 3.4, "HSE06-D3(BJ)": 2.99, "rev-vdW-DF2": 2.63, "RPBE": 1.71, "ωB97M-V": 3.22}, {"member": "acac", "note": "[Ga's share of the crystal] + 2 Hacac → GaF(acac)₂ + 2 HF.", "r²SCAN+rVV10": 1.8, "HSE06-D3(BJ)": 1.47, "rev-vdW-DF2": 1.38, "RPBE": 0.69, "ωB97M-V": 1.57}, {"member": "hfac", "note": "[Ga's share of the crystal] + 2 Hhfac → GaF(hfac)₂ + 2 HF.", "r²SCAN+rVV10": 1.85, "HSE06-D3(BJ)": 1.54, "rev-vdW-DF2": 1.43, "RPBE": 0.76, "ωB97M-V": 1.68}], "agreement": {"margin": 0.03, "all methods but RPBE": {"on_each_member's_sign": {"agree": 10, "disagree": 0}, "on_each_pair's_order": {"agree": 41, "disagree": 1, "too_close_to_tell": 3}}, "all methods": {"on_each_member's_sign": {"agree": 9, "disagree": 1}, "on_each_pair's_order": {"agree": 40, "disagree": 3, "too_close_to_tell": 2}}, "HSE06-D3(BJ) against r²SCAN+rVV10": {"on_each_member's_sign": {"agree": 10, "disagree": 0}, "on_each_pair's_order": {"agree": 43, "disagree": 1, "too_close_to_tell": 1}, "mean_difference": -0.47, "mean_absolute_difference_as_percent_of_the_mean_size": 16.8, "mean_absolute_difference_in_changes_between_members_as_percent_of_their_mean_size": 10.5}, "rev-vdW-DF2 against r²SCAN+rVV10": {"on_each_member's_sign": {"agree": 10, "disagree": 0}, "on_each_pair's_order": {"agree": 42, "disagree": 1, "too_close_to_tell": 2}, "mean_difference": -0.676, "mean_absolute_difference_as_percent_of_the_mean_size": 24.2, "mean_absolute_difference_in_changes_between_members_as_percent_of_their_mean_size": 14.5}, "ωB97M-V against r²SCAN+rVV10": {"on_each_member's_sign": {"agree": 10, "disagree": 0}, "on_each_pair's_order": {"agree": 43, "disagree": 0, "too_close_to_tell": 2}, "mean_difference": -0.209, "mean_absolute_difference_as_percent_of_the_mean_size": 7.5, "mean_absolute_difference_in_changes_between_members_as_percent_of_their_mean_size": 5.1}, "RPBE against r²SCAN+rVV10": {"on_each_member's_sign": {"agree": 9, "disagree": 1}, "on_each_pair's_order": {"agree": 41, "disagree": 3, "too_close_to_tell": 1}, "mean_difference": -1.59, "mean_absolute_difference_as_percent_of_the_mean_size": 56.8, "mean_absolute_difference_in_changes_between_members_as_percent_of_their_mean_size": 24.9}}}]}